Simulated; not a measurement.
{"formula": "Zn2SnO4", "space_group": "P4_122", "property": "a dopant's or impurity's charge states, levels and formation energy", "of": {"defect": "interstitial Ti"}, "series": ["Guests between the atoms in Zn2SnO4 (P4_122)", "Ti between the atoms in different crystals"], "results": {"r²SCAN": {"method": {"name": "r²SCAN supercell at one k-point, searched from several starting structures in PBEsol, corrected for its size, and set against HSE06's band edges, with the energies of the states that are stable or nearly so from a larger supercell of 280 atoms", "program": "VASP 6.6.1 for the supercells and the alignment of the band edges, and our DFT code for the host's permittivities, gap in HSE06 and competing phases, with our own scripts for the search, the relaxations and the size correction", "known_error": "As it's run here, against 10 measured levels of interstitials (all in Si or Ge), this method was 0.08 eV off on average, or 7% of the gap (18% at worst), where guessing mid-gap is 27% off. Any that it didn't find in the gap (2) count as at its edge. That passed our mark. The tests of the method as it's run here weren't blind: the calculation, and our rules for which values count, were refined after results on those cases had been seen, though nothing was fitted to them. Formation energies were checked only for 8 interstitial 3d metals in Si, and were 0.43 eV (16%) from measured ones on average, and mostly too low.", "formation_energies": "They are VASP's, all lowered by 0.36 eV, which is our DFT code's difference from it on single points at a charge of +4, each with its own elements. That is because VASP's PAW files here are lighter. The codes' difference can change with the guest's valence and bonds, so at another charge most of that shift may not apply."}, "values": {"host_band_gap_in_HSE06_eV": 3.27, "stable_charges": [4, 3], "further_charges_may_be_stable": true, "transition_levels": [{"charges": "+4/+3", "above_valence_band_eV": null, "below_conduction_band_eV": null}], "formation_energy_with_fermi_level_at_valence_band_top_eV": {"+4": -7.33, "+3": null}, "formation_energy_with_fermi_level_in_mid_gap_eV": -0.79, "growth_for_these_energies": {"favours_the_defect": "most", "chemical_potentials_from_elements_at_0_K_eV": {"Ti": -4.46}, "in_equilibrium_with": ["the phases into which the crystal would decompose, in its place", "elemental Sn", "solid ZnO from the Materials Project", "solid SnO₂ from the Materials Project", "solid Zn₂Ti₃O₈ from the Materials Project"]}, "unpaired_electrons": {"+4": 0, "+3": 1}}, "bader_charges": {"method": "Bader's partition of r²SCAN's density in our DFT code, on VASP's structures and spins, in units of e. They are usually much smaller than formal charges.", "by_the_cell's_charge": {"+4": {"guest": 2.35, "nearest_neighbours": [{"element": "O", "count": 6, "mean_charge": -1.28, "in_the_perfect_crystal": -1.3}]}}}, "second_code": {"method": "Our DFT code repeated the stable states in r²SCAN as single points on VASP's structures and spins, with its own PAW files and its own energies of the elements. It then searched each for a lower electronic state, with the spin free and the atoms held. The structures, the band edges, any change in a larger supercell and any hydrogen-like estimate are taken from the first calculation, so those aren't checked. For a localised carrier only the closed shell at its structure was repeated, since its energy is taken from that.", "formation_energy_from_the_elements_in_mid_gap": {"VASP_eV": -4.89, "dft_eV": -5.25, "difference_as_percent": -7.3}, "search_by_charge": {"+4": "It found no state more than 0.05 eV lower."}}}, "HSE06": {"method": {"name": "HSE06 supercell at one k-point, with the atoms relaxed from where r²SCAN left them after a search in PBEsol, and corrected for its size, with r²SCAN's changes of energy in a larger supercell of 280 atoms", "program": "Our DFT code, after the semilocal runs in VASP 6.6.1, with our own scripts for the search, the relaxations and the size correction", "known_error": "As it's run here, against 9 measured levels of interstitials (all in Si or Ge), this method was 0.13 eV off on average, or 12% of the gap (28% at worst), where guessing mid-gap is 26% off. Any that it didn't find in the gap (2) count as at its edge. That missed our pass mark, since it lacked over a fifth of the levels. It gave no value for 1 more. The tests of the method as it's run here weren't blind: the calculation, and our rules for which values count, were refined after results on those cases had been seen, though nothing was fitted to them."}, "values": {"host_band_gap_eV": 3.31, "stable_charges": null, "transition_levels": [{"charges": "+4/+3", "above_valence_band_eV": 2.26, "below_conduction_band_eV": 1.05}, {"charges": "+3/+2", "above_valence_band_eV": null, "below_conduction_band_eV": null}, {"charges": "+2/+1", "above_valence_band_eV": null, "below_conduction_band_eV": null}, {"charges": "+1/0", "above_valence_band_eV": null, "below_conduction_band_eV": null}], "capture_of_a_carrier": {"charge_before": 3, "captures": "hole", "zero_phonon_line_eV": 2.26, "relaxation_energy_eV": 1.02, "mean_phonon_energy_meV": 69, "huang_rhys_factor": 14.8, "classical_barrier_to_nonradiative_capture_eV": 0.37, "emission_peak_if_radiative_eV": 1.24, "emission_width_at_300_K_eV": 0.67}}}, "DD-RSH-CAM": {"method": {"name": "DD-RSH-CAM supercell at one k-point, with the atoms relaxed from where r²SCAN left them after a search in PBEsol, and corrected for its size, with r²SCAN's changes of energy in a larger supercell of 280 atoms", "program": "Our DFT code, after the semilocal runs in VASP 6.6.1, with our own scripts for the search, the relaxations and the size correction", "known_error": "As it's run here, against 9 measured levels of interstitials (all in Si or Ge), this method was 0.23 eV off on average, or 20% of the gap (54% at worst), and mostly too high, where guessing mid-gap is 26% off. Any that it didn't find in the gap (2) count as at its edge. That missed our pass mark, since it lacked over a fifth of the levels. It gave no value for 1 more. The tests of the method as it's run here weren't blind: the calculation, and our rules for which values count, were refined after results on those cases had been seen, though nothing was fitted to them."}, "values": {"host_band_gap_eV": 4.78, "stable_charges": null, "transition_levels": [{"charges": "+4/+3", "above_valence_band_eV": 3.06, "below_conduction_band_eV": 1.71}, {"charges": "+3/+2", "above_valence_band_eV": null, "below_conduction_band_eV": null}, {"charges": "+2/+1", "above_valence_band_eV": null, "below_conduction_band_eV": null}, {"charges": "+1/0", "above_valence_band_eV": null, "below_conduction_band_eV": null}], "capture_of_a_carrier": {"charge_before": 3, "captures": "hole", "zero_phonon_line_eV": 3.06, "relaxation_energy_eV": 1.17, "mean_phonon_energy_meV": 72, "huang_rhys_factor": 16.2, "classical_barrier_to_nonradiative_capture_eV": 0.77, "emission_peak_if_radiative_eV": 1.9, "emission_width_at_300_K_eV": 0.73}}}}, "agreement": "This defect has no settled list of stable charges in HSE06 or DD-RSH-CAM, so the functionals aren't compared on those, or on whether it has donor or acceptor levels. The one level that can be compared is (+4/+3): HSE06 and DD-RSH-CAM put it 68% and 64% of the way up their gaps, and differ by 4% of the gap. Levels that aren't settled in r²SCAN, HSE06 and DD-RSH-CAM are left out of this comparison, and may differ more. These results aren't independent: the hybrids start from r²SCAN's structures and spins, or from each other's, and try no other charge, and r²SCAN takes HSE06's band edges.", "formation_energy_from_the_elements_in_mid_gap": {"about": "The guest comes from its element at 0 K, and any atom that it replaces returns to its own, so no compound limits their chemical potentials. The Fermi level is in the middle of HSE06's gap, and each method has its own lowest charge there. The elements have r²SCAN's structures and magnetic orders in each method, but for weak moments and moves worth under 0.05 eV, and any change that r²SCAN found in a larger supercell is added in each. Unless it's noted otherwise, the r²SCAN and rev-vdW-DF2 values are VASP's, shifted by our DFT code's difference from it on single points in r²SCAN. The HSE06 value comes from the same code and supercells as its levels, with no dispersion forces. The rev-vdW-DF2 value comes from single points in VASP on r²SCAN's structures and spins, at each charge within 0.5 eV of the lowest in r²SCAN. HSE06's and rev-vdW-DF2's formation energies haven't been checked against measurements. The shift of VASP's values is 0.36 eV downwards.", "r²SCAN": {"program": "VASP, shifted towards our DFT code", "charge": 4, "energy_eV": -5.25}, "HSE06": {"no_value": "It isn't settled in this method."}, "rev-vdW-DF2": {"program": "VASP, shifted towards our DFT code", "charge": 4, "energy_eV": -4.86}, "agreement": {"on_the_sign": "they agree", "spread_eV": 0.39, "spread_as_percent_of_the_mean_size": 8}}, "explaining_quantities": {"about": "These are for the first supercell, and the charges that came out stable, except those whose energy is only an estimate. Each functional relaxes from the last one's structure, and stops once it's predicted to gain under 8 meV more (16 in r²SCAN, after its first step), so distances may be a few hundredths of an Å off its own minimum, or still the last one's. One k-point can split bonds that should be equal, by as much as 6% for a soft centre in a narrow gap, and so a splitting of that size doesn't show a real distortion. A guest's move off its site may be false too. Orbitals are Kohn–Sham ones at the supercell's one k-point, which misses the band edges, and count from that functional's own valence-band top with no correction for the cell's charge, so they aren't transition levels. The nearest atoms needn't all be bonded.", "host_band_edges_on_r²SCAN's_structure_with_the_mean_potentials_aligned": {"r²SCAN": {"valence_band_top_eV": 0.0, "conduction_band_bottom_eV": 2.01}, "HSE06": {"valence_band_top_eV": -0.96, "conduction_band_bottom_eV": 2.31}}, "host_static_permittivity_in_r²SCAN_principal_values": [10.9, 10.9, 10.9], "r²SCAN": {"moments_and_shares": "within VASP's atomic spheres", "by_charge": {"+4": {"nearest_atoms_Å": {"O": [1.89, 1.9, 1.92, 2.06, 2.06, 2.15]}, "largest_move_of_a_host_atom_Å": 3.0, "the_cell's_moment_μB": 0, "highest_filled_orbital": {"eV": 0.01, "percent_on_the_guest": 0}, "lowest_empty_orbital": {"eV": 2.46, "percent_on_the_guest": 57}}, "+3": {"is_settled": false, "nearest_atoms_Å": {"O": [1.98, 2.0, 2.02, 2.07, 2.11, 2.14]}, "largest_move_of_a_host_atom_Å": 2.97, "percent_of_the_trapped_carrier_on_the_guest": 87}}}, "HSE06": {"moments_and_shares": "Hirshfeld's and Voronoi's, in our DFT code", "by_charge": {"+4": {"is_settled": false, "nearest_atoms_Å": {"O": [1.87, 1.88, 1.91, 2.05, 2.05, 2.14]}, "largest_move_of_a_host_atom_Å": 3.01, "the_cell's_moment_μB": 0, "highest_filled_orbital": {"eV": 0.02, "percent_on_the_guest": 0}, "lowest_empty_orbital": {"eV": 3.87, "percent_on_the_guest": 6}}, "+3": {"is_settled": false, "nearest_atoms_Å": {"O": [1.99, 2.02, 2.04, 2.07, 2.11, 2.14]}, "largest_move_of_a_host_atom_Å": 2.98, "the_cell's_moment_μB": 1, "moment_on_the_guest_μB": 0.86, "highest_filled_orbital": {"eV": 2.48, "percent_on_the_guest": 77}, "lowest_empty_orbital": {"eV": 3.96, "percent_on_the_guest": 0}}}}, "DD-RSH-CAM": {"moments_and_shares": "Hirshfeld's and Voronoi's, in our DFT code", "by_charge": {"+4": {"is_settled": false, "nearest_atoms_Å": {"O": [1.87, 1.88, 1.91, 2.03, 2.04, 2.12]}, "largest_move_of_a_host_atom_Å": 3.01, "the_cell's_moment_μB": 0, "highest_filled_orbital": {"eV": 0.01, "percent_on_the_guest": 0}, "lowest_empty_orbital": {"eV": 5.37, "percent_on_the_guest": 2}}, "+3": {"is_settled": false, "nearest_atoms_Å": {"O": [1.99, 2.01, 2.04, 2.06, 2.1, 2.13]}, "largest_move_of_a_host_atom_Å": 2.98, "the_cell's_moment_μB": 1, "moment_on_the_guest_μB": 0.88, "highest_filled_orbital": {"eV": 2.11, "percent_on_the_guest": 77}, "lowest_empty_orbital": {"eV": 5.45, "percent_on_the_guest": 0}}}}}, "structure": {"host": {"relaxed_in": "r²SCAN", "relaxed_by": "our DFT code", "cell": {"a": 6.133, "c": 8.615}, "sites": [["Zn", "4a", 0, 0.225, 0], ["Zn", "4c", 0.2538, 0.2538, 0.375], ["Sn", "4b", 0.5, 0.2339, 0], ["O", "8d", 0.0103, 0.2554, 0.7561], ["O", "8d", 0.2574, 0.4776, 0.9901]], "starting_structure": "a calculated one from the Alexandria database"}, "defect_in_r²SCAN": {"supercell_vectors_Å": [[6.133, 6.133, -8.615], [6.133, -6.133, -8.615], [-6.133, 6.133, -8.615]], "the_16_nearest_atoms_from_the_guest_by_charge_Å": {"+4": [["O", 1.41, -1.25, -0.06], ["O", -1.5, -1.16, -0.14], ["O", -0.07, 0.17, 1.91], ["O", 1.43, 1.48, -0.15], ["O", -0.03, 0.16, -2.05], ["O", -1.53, 1.51, 0.03], ["Zn", -1.51, -1.42, 2.16], ["Zn", 1.44, -1.39, -2.3], ["Sn", 3.07, 0.07, -0.09], ["Zn", -1.59, -1.74, -2.01], ["Sn", -1.5, 1.71, 2.12], ["Sn", 1.39, 1.7, -2.25], ["Sn", -3.16, 0.12, -0.03], ["Zn", 1.47, -3.04, 1.03], ["Zn", 1.56, 0.15, 3.18], ["O", -2.92, 0.16, 2.01]], "+3, not settled": [["O", -0.05, 0.11, 1.97], ["O", -1.55, -1.27, -0.11], ["O", 1.5, -1.35, -0.08], ["O", -0.01, 0.1, -2.07], ["O", 1.53, 1.44, -0.14], ["O", -1.56, 1.45, 0.05], ["Zn", -1.44, -1.5, 2.1], ["Zn", 1.47, -1.46, -2.22], ["Sn", -1.47, 1.62, 2.14], ["Zn", -1.54, -1.81, -1.96], ["Sn", 3.08, -0.03, -0.07], ["Sn", 1.43, 1.62, -2.23], ["Sn", -3.14, 0.03, -0.01], ["Zn", 1.58, 0.09, 3.18], ["Zn", 1.51, -3.06, 1.0], ["O", -2.92, 0.09, 2.04]]}}}, "notes": {"on all the methods": ["Charges from +4 to +2 were calculated, in a supercell of 112 atoms whose images lie 12.2 Å apart. There, at one mean-value k-point, away from Γ, VASP relaxed 37 defect structures with PBEsol, and then, with r²SCAN, the best at each charge that the defect held. A relaxation stops, often at its first step in the second functional, once it is predicted to gain under 4 meV more in the first or 8 meV in the second (16 after its first step), and that gain is counted. One that runs out of steps may have up to 50 meV left. The size correction (after Kumagai and Oba) uses a static permittivity of 10.9. Of the structures in PBEsol, 12 began from random places, at a charge of +4. Where PBEsol left other forms near the best there, the lowest few were relaxed in r²SCAN too. Last, two in PBEsol began from the best structure of a nearby charge. That stage found no clearly lower state that is counted.", "Only its likeliest places and some random ones were calculated, so a lower one may have been missed.", "A guest that takes a host atom's site, and leaves that atom between the others, can count as this defect too, but the search often misses such forms. The values aren't compared with those of the two as separate defects, which may cost less.", "At a charge of +4 and +3 it has in effect taken one Zn's site in the first supercell, so the atom without a site is the host's.", "Only the nearest neighbours are listed, so longer bonds may be left out.", "Every value leaves out spin–orbit coupling, which in r²SCAN hardly changes the host's gap.", "The host was relaxed with its symmetry kept. On a coarser k-mesh that both codes took, VASP's gap with the supercell's PAW files differs from our DFT code's in HSE06 by −0.052 eV (−1.6%), and in DD-RSH-CAM by −0.070 eV (−1.5%). The conduction-band bottom is set by our DFT code's gap, so depths below it from VASP's cells would change by as much against VASP's own.", "DD-RSH-CAM's share of exact exchange comes from the electronic permittivity in r²SCAN, and wasn't made self-consistent. Fitted to the screening in the random-phase approximation on r²SCAN's bands, its inverse range is 1.46 Å⁻¹.", "The search can still miss a lower structure. In 91 settled defects of a random sample, twelve further random starting structures at each charge that they held lowered the least energy at some Fermi level by over 0.1 eV in 11, in r²SCAN's first supercell. The median of those falls was 0.4 eV (17% of the gap), and the largest 1.9 eV. Counting unstable charges too, 27 of 424 states fell by over 0.1 eV. This record's values include no such further random structures.", "To scale any error here, 0.1 eV is 3.1% of this crystal's gap in HSE06. The tests and other runs of ours that the methods' notes cite mostly used earlier builds of the programs."], "on r²SCAN": ["Aligned by the mean electrostatic potential, HSE06's valence-band top lies 0.96 eV below r²SCAN's, and its conduction-band bottom 0.30 eV above r²SCAN's, whose gap is 2.01 eV with the supercell's settings. Unless it is said below, a deep level stays put while those edges move, so its depth changes by that edge's shift.", "With r²SCAN, VASP also relaxed the states that are stable or nearly so in a larger supercell, of 280 atoms whose images lie 16.2 Å apart, and corrected them likewise. That changed their energies by +0.19 eV at +4 and +0.18 eV at +3 with the electron trapped. The results include those changes, while the structures and the relaxation that follows a capture are the first cell's. Any other charge takes the change of the nearest one that was repeated without a trapped carrier. Counting from the valence-band top, the first cell alone gave (+4/+3) at 1.88 eV; (+3/+2) not settled; (+2/+1) not settled; (+1/0) not settled. Not all of that is settled. A still larger cell might move the formation energy by up to as much again, either way.", "It isn't known whether the defect can turn negative.", "At a charge of +4, it has 6 O at 1.89 to 2.15 Å, and one Zn atom has moved 3.0 Å away from it. At a charge of +3 the defect has the localised electron. 87% of its orbital is on one Ti. The Ti's 6 bonds to O, of 1.89 to 2.15 Å, change by between −0.01 and +0.13 Å.", "These energies put the crystal 7 meV per atom above its competing phases of other formulas, which is within the functional's error, so it is taken as level with them, which narrows the chemical potentials' range or fixes them. From its element at 0 K, whatever else that would form, it costs 4.46 eV less.", "The following capture's numbers are only for information, and aren't settled, since the energy of one of its two charges isn't. At a charge of +3 the defect can capture a hole from the valence-band top, which frees 1.88 eV. The atoms then move, by 1.7 amu^½ Å in mass-weighted distance, and give 0.75 eV to phonons, so the emission peaks at 1.13 eV. Of that relaxation, 0.29 eV is the correction for the cell's size, mostly for the ions' polarisation beyond it. The motion and its forces are only those within the cell. By the forces that set off that motion, the phonons' mean energy is 68 meV, and so the Huang–Rhys factor is 11. That makes the band 0.53 eV wide at half its height in the cold, and 0.57 eV at 300 K. The two states' parabolas cross 0.42 eV up, which is the classical barrier to capture without light. Any error in HSE06's gap passes into these energies.", "Where Ti has a partly filled d or f shell, its levels are less sure, since r²SCAN misplaces such a shell.", "These further numbers aren't settled. By r²SCAN's own states, at +4, +3 and +2, without the trapped one, the metastable (+3/+2) lies 1.31 eV below the conduction-band bottom. A carrier in a wide orbital is counted from its band edge there, and moves with it from r²SCAN to HSE06. The energy of so spread an electron depends on the cell. At its one k-point, the perfect crystal's lowest empty level lies 0.71 eV above the conduction-band bottom.", "At a charge of +3 the electron settles deeply on Ti, whose empty levels r²SCAN may put far too low, so that charge's energy and levels aren't settled. Whether a charge more negative than +3 is stable isn't known, since that turns on an energy that this method can't give.", "These numbers aren't settled, and are only for information. With the Fermi level at the valence-band top, the formation energy came out at −5.45 eV at a charge of +3, −2.43 eV or less at +2, 0.73 eV or less at +1 and 3.98 eV or less at 0. A bound isn't a run's energy, but that of the next charge with a weakly bound carrier added. A localised carrier's energy is from an orbital of the distorted cell without it, and moves with its band edge from r²SCAN to HSE06. Counted from the valence-band top, the runs put the level (+4/+3) at 1.88 eV.", "O₂ is taken as no richer than at 1000 K and 1 bar, and all else is at 0 K. With the Fermi level less than 1.83 eV above the valence-band top its energy is below zero, so it would form until it had pushed the Fermi level back.", "The size correction reaches 2.6 eV in the first supercell, so the energy at a charge of +4 is less sure. HSE06 often makes so wide a gap too narrow, by a few tenths of an eV or, in the widest, by over 2 eV, so levels may lie further from one edge or both than is given, and one just inside the true gap may be missed. The edges' error also passes into the formation energies of charged states, and of those with a shallow or localised carrier.", "The chemical potentials rest on energies at 0 K in r²SCAN, by our DFT code, of the elements, the host and any competing phases, each relaxed within its symmetry and searched for lower magnetic states in small cells. Those phases were picked from lists of known and predicted crystals by earlier calculations and learned potentials' estimates, so one may have been missed. Unmeasured cells that seem to be only the host with a little of the guest weren't counted.", "The potentials depend on a compound of which our lists have no measured structure. If it isn't really so stable, the defect would usually cost less."], "on HSE06": ["Our DFT code then relaxed the perfect cell and four of the defect's structures in HSE06, on the same lattice. The perfect cell's atoms moved by up to 0.02 Å, which gained 0.13 eV, and the defect's structures were given the same moves beforehand. The valence-band top and the gap of 3.31 eV are HSE06's by our DFT code for the crystal's own cell, whose atoms were relaxed likewise, but on a k-mesh and with its symmetry kept. That widened the gap by 0.04 eV.", "At each structure's end our DFT code searched for a lower electronic state, with the net spin free. The atoms were held in that search, so it can miss a state that is lower only once they have moved. For the states that count it found none more than 0.03 eV lower.", "With r²SCAN, VASP also relaxed the states that are stable or nearly so in a larger supercell, of 280 atoms whose images lie 16.2 Å apart, and corrected them likewise. That changed their energies by +0.19 eV at +4 and +0.18 eV at +3. HSE06 wasn't run in that cell, and its energies at those charges are given the same changes. Any other charge takes the change of the nearest one that was repeated without a trapped carrier. Where its own electron is spread and not trapped, that state takes the change of the one without it.", "As the Fermi level rises through the gap, the defect's charge seems to go from +4 to +3, then +2, then +1, then 0. (+4/+3) lies 2.26 eV above the valence-band top and 1.05 eV below the conduction-band bottom. (+3/+2) isn't settled: at a charge of +2, a further electron may well be held like the one before it, but this method can't show by how much. (+2/+1) isn't settled: at a charge of +2, a further electron may well be held like the one before it, but this method can't show by how much. (+1/0) isn't settled: at a charge of +1, a further electron may well be held like the one before it, but this method can't show by how much. It isn't known whether the defect can turn negative.", "Counting from the valence-band top, the study from r²SCAN's energies, in HSE06's gap of 3.27 eV on r²SCAN's structure, has (+4/+3) at 1.88 eV; (+3/+2) not settled; (+2/+1) not settled; (+1/0) not settled. That study's energy at a charge of +3 isn't plain r²SCAN's, whose self-interaction tends to spread a carrier. The trapped electron's energy is taken from its orbital, as calculated in the same structure without that carrier. Not all of that study's levels are settled.", "At a charge of +4, it has 6 O at 1.87 to 2.14 Å, and one Zn atom has moved 3.0 Å away from it. At a charge of +3, with one unpaired electron and 86% of the atoms' spin on one Ti, it has 6 O at 1.99 to 2.14 Å, and one Zn atom has moved 3.0 Å away from it.", "The defect's own relaxation in HSE06 gained 0.04 eV at +4, 0.03 eV at +3 and 0.06 eV at +2. With self-interaction taken out, the study in r²SCAN traps an electron 1.39 eV from the conduction-band bottom, at a charge of +3. Methods can differ by half an eV or more on such a carrier, even on one structure.", "At a charge of +3 the defect can capture a hole from the valence-band top, which frees 2.26 eV. The atoms then move, by 1.9 amu^½ Å in mass-weighted distance, and give 1.02 eV to phonons, so the emission peaks at 1.24 eV. Of that relaxation, 0.32 eV is the correction for the cell's size, mostly for the ions' polarisation beyond it. The motion and its forces are only those within the cell. By the forces that set off that motion, the phonons' mean energy is 69 meV, and so the Huang–Rhys factor is 15. That makes the band 0.63 eV wide at half its height in the cold, and 0.67 eV at 300 K. The two states' parabolas cross 0.37 eV up, which is the classical barrier to capture without light. Any error in HSE06's gap passes into these energies. Stiff modes rule the phonons' mean energy, so the Huang–Rhys factor is a lower bound. This isn't the light of a transition within Ti's own d or f shells, which wasn't calculated. This hybrid's light, as it's calculated here, wasn't checked against measurement.", "Where Ti has a partly filled d or f shell, its levels are less sure, since its starting structures and spins come from semilocal functionals, and a hybrid too can misplace such a shell.", "These further numbers aren't settled. By HSE06's own states, at +4, +3 and +2, (+3/+2) lies 1.59 eV inside the conduction band.", "HSE06 often makes so wide a gap too narrow, by a few tenths of an eV or, in the widest, by over 2 eV, so levels may lie further from one edge or both than is given, and one just inside the true gap may be missed."], "on DD-RSH-CAM": ["Our DFT code then relaxed the perfect cell and four of the defect's structures in DD-RSH-CAM, on the same lattice. The perfect cell's atoms moved by up to 0.04 Å, which gained 0.55 eV, and the defect's structures were given the same moves beforehand. The valence-band top and the gap of 4.78 eV are DD-RSH-CAM's by our DFT code for the crystal's own cell, whose atoms were relaxed likewise, but on a k-mesh and with its symmetry kept. That widened the gap by 0.08 eV. DD-RSH-CAM's share of exact exchange falls from 100% at short range to 24% at long range, which is the inverse of the crystal's electronic permittivity, and is half way between at 0.3 Å.", "At each structure's end our DFT code searched for a lower electronic state, with the net spin free. The atoms were held in that search, so it can miss a state that is lower only once they have moved. For the states that count it found none more than 0.03 eV lower.", "With r²SCAN, VASP also relaxed the states that are stable or nearly so in a larger supercell, of 280 atoms whose images lie 16.2 Å apart, and corrected them likewise. That changed their energies by +0.19 eV at +4 and +0.18 eV at +3. DD-RSH-CAM wasn't run in that cell, and its energies at those charges are given the same changes. Any other charge takes the change of the nearest one that was repeated without a trapped carrier. Where its own electron is spread and not trapped, that state takes the change of the one without it.", "As the Fermi level rises through the gap, the defect's charge seems to go from +4 to +3, then +2, then +1, then 0. (+4/+3) lies 3.06 eV above the valence-band top and 1.71 eV below the conduction-band bottom. (+3/+2) isn't settled: at a charge of +2, a further electron may well be held like the one before it, but this method can't show by how much. (+2/+1) isn't settled: at a charge of +2, a further electron may well be held like the one before it, but this method can't show by how much. (+1/0) isn't settled: at a charge of +1, a further electron may well be held like the one before it, but this method can't show by how much. It isn't known whether the defect can turn negative.", "Counting from the valence-band top, the study from r²SCAN's energies, in HSE06's gap of 3.3 eV, has (+4/+3) at 1.88 eV; (+3/+2) not settled; (+2/+1) not settled; (+1/0) not settled. That puts (+4/+3) 1.39 eV below HSE06's conduction-band bottom. That study's energy at a charge of +3 isn't plain r²SCAN's, whose self-interaction tends to spread a carrier. The trapped electron's energy is taken from its orbital, as calculated in the same structure without that carrier. Not all of that study's levels are settled.", "At a charge of +4, it has 6 O at 1.87 to 2.12 Å, and one Zn atom has moved 3.0 Å away from it. At a charge of +3, with one unpaired electron and 87% of the atoms' spin on one Ti, it has 6 O at 1.99 to 2.13 Å, and one Zn atom has moved 3.0 Å away from it.", "The defect's own relaxation in DD-RSH-CAM gained 0.11 eV at +4, 0.06 eV at +3 and 0.14 eV at +2. With self-interaction taken out, the study in r²SCAN traps an electron 1.39 eV from the conduction-band bottom, at a charge of +3. Methods can differ by half an eV or more on such a carrier, even on one structure.", "At a charge of +3 the defect can capture a hole from the valence-band top, which frees 3.06 eV. The atoms then move, by 1.8 amu^½ Å in mass-weighted distance, and give 1.17 eV to phonons, so the emission peaks at 1.90 eV. Of that relaxation, 0.33 eV is the correction for the cell's size, mostly for the ions' polarisation beyond it. The motion and its forces are only those within the cell. By the forces that set off that motion, the phonons' mean energy is 72 meV, and so the Huang–Rhys factor is 16. That makes the band 0.68 eV wide at half its height in the cold, and 0.73 eV at 300 K. The two states' parabolas cross 0.77 eV up, which is the classical barrier to capture without light. Any error in DD-RSH-CAM's gap passes into these energies. Stiff modes rule the phonons' mean energy, so the Huang–Rhys factor is a lower bound. This isn't the light of a transition within Ti's own d or f shells, which wasn't calculated. This hybrid's light, as it's calculated here, wasn't checked against measurement.", "Where Ti has a partly filled d or f shell, its levels are less sure, since its starting structures and spins come from semilocal functionals, and a hybrid too can misplace such a shell.", "These further numbers aren't settled. By DD-RSH-CAM's own states, at +4, +3 and +2, (+3/+2) lies 1.80 eV inside the conduction band.", "In our tests on oxides of Zn, Cd or main-group metals, DD-RSH-CAM's gap was usually wider than the measured one, in nine of them by 0.7 eV on average. So this gap may be too wide, and levels may lie nearer one edge or both than is given."]}, "run_times": ["HSE06 single point, with a search for lower states, in our DFT code (112 atoms): 18 s on one H100.", "HSE06 relaxation, with a search for lower states, in our DFT code (112 atoms): 21 s on one H200.", "HSE06 band edges of the host in our DFT code (28 atoms): 30 s on 16 vCPUs (AMD EPYC).", "HSE06 relaxation of the host's own cell in our DFT code (28 atoms): 87 s on 8 vCPUs (AMD EPYC).", "HSE06 band edges of the host in our DFT code (28 atoms): 61 s on 8 vCPUs (AMD EPYC).", "HSE06 relaxation, with a search for lower states, in our DFT code, 4 runs (113 atoms): 922 to 3,618 s each on 16 vCPUs (AMD EPYC, Intel Xeon).", "DD-RSH-CAM single point, with a search for lower states, in our DFT code, 2 runs (112 to 113 atoms): 419 to 509 s each on 16 vCPUs (AMD EPYC, Intel Xeon).", "DD-RSH-CAM relaxation, with a search for lower states, in our DFT code, 5 runs (112 to 113 atoms): 544 to 8,315 s each on 16 vCPUs (AMD EPYC, Intel Xeon).", "DD-RSH-CAM band edges of the host in our DFT code (28 atoms): 41 s on 16 vCPUs (AMD EPYC).", "DD-RSH-CAM relaxation of the host's own cell in our DFT code (28 atoms): 169 s on 8 vCPUs (Intel Xeon).", "DD-RSH-CAM band edges of the host in our DFT code (28 atoms): 123 s on 8 vCPUs (AMD EPYC).", "HSE06 single point, with a search for lower states, in our DFT code (113 atoms): 413 s on 16 vCPUs (Intel Xeon).", "HSE06 single point of a reference in our DFT code (2 atoms): 37 s on 8 vCPUs (AMD EPYC).", "r²SCAN single point, with a search for lower states, in our DFT code, 3 runs (112 to 113 atoms): 63 to 119 s each on 16 vCPUs (Intel Xeon).", "r²SCAN single point of a reference in our DFT code (2 atoms): 6 s on 8 vCPUs (AMD EPYC)."]}